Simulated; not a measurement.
{"film": "amorphous In–Ga–Zn oxide (In:Ga:Zn = 2:1:3)", "defect": "an oxygen vacancy", "method": "Plane-wave PAW DFT in VASP 6.6.1, with the potentials In_d, Ga_d_GW, Zn, O and H, at 450 eV, in a periodic amorphous cell of about 72 metal atoms, made self-consistent at the one k-point (¼, ¼, ¼). Each run begins with a rough one in PBEsol, which in a charged cell gives a BRMIX warning, as it starts from neutral atoms. Every run is a single point at a structure that r²SCAN relaxed in our DFT code, in a cell that a learned potential had quenched. A defect's structure is a minimum from a search about one site. It needn't be the lowest there, nor its charge the stable one. The cell has one defect for about 100 O, and a uniform background cancels any charge. Its O are matched to the perfect film's by the least movement, which also names any vacant site, and a distance from the defect is from the nearest of that site and its H. r²SCAN and LAK are meta-GGAs, and HSE06 is a screened hybrid. A shift is a core electron's binding energy, as XPS sees it, less its element's mean in the perfect cell. An initial-state shift has no hole, and is that of the depth of r²SCAN's 1s level, for the metals too. A shift with the hole comes from the cost in total energy of taking an electron from one atom's O 1s, In 3d, Ga 2p or Zn 2p shell and out of the cell, while the valence electrons relax, without spin, and the atoms and the other core electrons are held. That cost less the 1s level's depth is set against its mean over eight O, or two atoms of that metal, drawn at random from the perfect cell, and the difference is added to the initial-state shift. A defect's cell is aligned with the perfect one on the levels of the half of the atoms that lie furthest from the defect. The atoms described are any hydroxyl's O, the nearest metal to any H on metal and, where electrons are trapped, the nearby metal or pair of metals whose spheres gain most s electrons in r²SCAN. Beside an H, those must also match the metals that hold the electrons in our DFT code. If that leaves no O or no metal, the most changed one is added, which is that within 4 Å whose 1s level the defect moves most, up or down. In, Ga and Zn count as bonded to O within 2.65, 2.35 and 2.5 Å, and to H within 2.45, 2.2 and 2.25, and H to O within 1.3.", "film's_making": "The film is modelled by 7 cubic, periodic and stoichiometric cells of 162 atoms, with no surface and no hydrogen of their own. A learned potential cooled each from a melt, at 10 K/ps from 1,900 to 700 K, at no pressure. 3 more of this film's cells were dropped for beginning to crystallise. r²SCAN relaxed the cells to zero pressure, though a cube keeps a shear stress of about 1 GPa, and aged them: it put a vacancy (neutral, and +2) or a proton at each O, or a hydride beside each metal atom, relaxed, undid that and relaxed again, and kept any form that was over 0.04 eV lower with no O–O or metal–metal bond. A wider search can still find lower ones. A sputtered or ALD film isn't made so, and its structure may differ.", "known_errors": "An initial-state shift can have the wrong sign beside a defect: in our first 450 or so defects, r²SCAN's hole added 0.4 to 1.0 eV at a hydroxyl, and took 0.3 to 1.0 eV from a metal with trapped electrons, 0.2 ± 0.1 from a hydride's metal and 0.1 ± 0.2 from an O beside a vacancy. Beside a charged defect that was alone, with no free carriers, the shifts would be roughly 0.2 eV higher for each positive charge and lower for each negative one, which can be 100% of them, and that isn't added. The few drawn atoms leave the zero of the shifts with a hole unsure by about 0.04 eV, or 8% of a shift of 0.5 eV. In five defects' cells, a cutoff of 600 eV or four k-points moved r²SCAN's shifts by at most 0.01 eV, or 2% of their mean size. Between gases, such shifts were within about 5% of those of PySCF with all electrons, though each metal had only two or three gases. No larger cell was tried, and no second code has repeated a film.", "lab_check": "Against hydroxyls' measured O 1s shifts in eight crystalline hydroxides and oxyhydroxides, r²SCAN's were 14% (0.16 eV) off on average, mostly too small, which passes our bar of 25%. LAK's and HSE06's were 12% off. In amorphous InGaZnO₄, ZnGa₂O₄ and ZnAl₂O₄, seven separations of O 1s from a metal's line, less the same in that metal's own oxide, were 92% (0.23 eV) off in r²SCAN, which misses that bar, though the sources themselves scatter by 0.1 to 0.3 eV. The shifts of metal–metal bonds in GaSe and InSe had the right sign and were 33% too small, but are too few for a test. No shift at a vacancy or a hydride was checked.", "series": "XPS shifts: oxygen vacancies in amorphous In–Ga–Zn oxide (In:Ga:Zn = 2:1:3)", "cell": {"name": "cell 7, site 80", "atoms_with_no_defect": "In24 Ga12 Zn36 O90", "side_Å": 12.76, "film's_density_g/cm³": 6.06}, "charge": "+2", "metals_about_the_vacant_site_in_the_perfect_film": "GaZn2", "atoms_within_4_Å_of_the_defect_or_described_below,_by_their_numbers_in_this_cell,_xyz_in_Å": "the vacant site: 0.00 0.00 0.00; Zn 65: 1.62 1.10 -0.48; O 133: 0.03 2.29 0.12; Ga 33: -0.40 -0.40 -2.31; O 151: 2.28 -0.65 0.23; O 78: 1.02 0.82 -2.34; Zn 50: -0.65 1.80 1.94; Zn 64: 1.62 -1.13 1.94; O 156: 0.07 -2.87 0.21; O 123: -1.93 -1.36 -1.71; O 74: -1.65 1.27 -2.05; Ga 34: -1.15 2.84 -1.18; O 146: 0.89 -1.99 -2.49; In 16: 1.98 -2.63 -0.80; Zn 69: -3.23 0.06 -1.15; O 121: 1.08 1.95 2.61; O 142: 0.39 -0.98 3.39; O 83: 2.87 2.34 0.41; O 73: -2.45 1.93 2.12", "about_this_form": ["A wider search in r²SCAN has since found a lower form at this site and charge.", "The film doesn't go back once this defect is undone, so its changes include a lasting rearrangement."], "atoms": [{"line": "O 1s of atom 133", "is": "the most changed O within 4 Å", "neighbours_(and_how_many_O_each_metal_has)": "Ga at 1.84 Å (4 O), Zn at 2.01 Å (3 O), Zn at 2.07 Å (4 O), In at 2.23 Å (6 O)", "from_the_defect_Å": 2.29, "in_the_perfect_film": "Ga at 1.81 Å (4 O), Zn at 2.03 Å (4 O), In at 2.07 Å (5 O)", "moved_from_there_Å": 0.52, "initial-state_shift_in_r²SCAN_eV": 0.4, "of_which_the_change_from_the_perfect_film_eV": 0.77, "shift_with_the_hole_eV": {"r²SCAN": 0.46, "LAK": 0.47, "HSE06": 0.49}}, {"line": "Zn 2p of atom 50", "is": "the most changed metal within 4 Å", "neighbours": "O at 1.81, 1.86 and 2.01 Å; nearest metal In at 2.82 Å", "from_the_defect_Å": 2.73, "in_the_perfect_film": "O at 1.87, 1.88, 2.03 and 2.04 Å; nearest metal Zn at 2.97 Å", "moved_from_there_Å": 0.91, "initial-state_shift_in_r²SCAN_eV": 0.73, "of_which_the_change_from_the_perfect_film_eV": 1.1, "shift_with_the_hole_eV": {"r²SCAN": 0.49, "LAK": 0.5, "HSE06": 0.51}}], "other_atoms_within_4_Å": {"columns": "the atom (and its neighbours), its distance from the defect in Å, its initial-state shift in r²SCAN, and the change in that from the perfect film, in eV", "rows": ["Zn 65 (4 O) 2.02 0.32 0.51", "Ga 33 (5 O, was 4 O) 2.38 0.62 0.78", "O 151 (InZn3) 2.38 0.47 0.55", "O 78 (InGaZn, was In2Zn2) 2.69 0.24 -0.13", "Zn 64 (3 O, was 4 O) 2.77 0.80 0.58", "O 156 (In2Zn, was InGaZn) 2.88 -0.18 0.10", "O 123 (InGaZn2, was GaZn2) 2.92 0.27 0.22", "O 74 (Ga2Zn2, was InGaZn) 2.92 0.47 0.69", "Ga 34 (4 O) 3.29 0.31 0.47", "O 146 (In2GaZn) 3.31 -0.01 -0.42", "In 16 (6 O, was 5 O) 3.39 -0.26 -0.33", "Zn 69 (4 O, was 3 O) 3.43 0.29 -0.22", "O 121 (In3Zn) 3.43 -0.31 -0.09", "O 142 (InZn3, was Zn4) 3.55 0.04 0.29", "O 83 (In2GaZn, was InGaZn) 3.72 0.13 0.12", "O 73 (InZn2) 3.77 -0.19 0.48"]}, "initial-state_shifts_in_r²SCAN_of_the_cell's_89_O": {"mean_change_from_the_perfect_film_of_the_11_within_4_Å_eV": 0.23, "greatest_eV": {"here": 0.81, "at_the_same_sites_in_the_perfect_film": 0.89}, "number_over_+0.8_eV": {"here": 1, "at_the_same_sites_in_the_perfect_film": 1}}, "rough_addition_to_the_shifts_beside_the_defect_if_it_were_alone,_with_no_background_or_free_carriers,_as_a_point_charge_in_the_film's_calculated_static_permittivity_eV": 0.36, "mean_seconds_for_one_hole_on_16_vCPUs,_with_the_last_two_starting_from_r²SCAN's_orbitals": {"the start in PBEsol": 288, "r²SCAN": 508, "LAK": 550, "HSE06": 2619}, "run_times": ["r²SCAN ground state, with core levels and field gradients, in VASP, 2 runs (161 to 162 atoms): 465 to 583 s each on 16 vCPUs (AMD EPYC, Intel Xeon).", "single points with a core hole in r²SCAN, then LAK, then HSE06, in VASP, 2 runs (161 atoms): 3,393 to 4,540 s each on 16 vCPUs (AMD EPYC, Intel Xeon).", "LAK ground state, with core levels and field gradients, in VASP (161 atoms): 627 s on 16 vCPUs (AMD EPYC).", "HSE06 ground state, with core levels and field gradients, in VASP (161 atoms): 2,511 s on 16 vCPUs (AMD EPYC)."]}